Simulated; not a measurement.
{"material": "amorphous SiO₂/largely crystalline HfO₂ with an oxide layer of 75% Dy and 25% Sr", "family": "dipole layers between amorphous silica and largely crystalline hafnia", "design": {"dopant": "Dy", "codopant": "Sr", "share": 25}, "added_cations_1e14_per_cm2": {"Dy": 5.44, "Sr": 1.81}, "method": "Learned potentials made this structure. NEP89 quenched the two films, and PET-MAD relaxed them, and then, with every mass set to 25 u, melted the middle of the stack at 5000 K, held it at 3200 K for 4.5 ps, cooled it to 1400 K in 9 ps and then to 100 K, and relaxed it. r²SCAN in our DFT code at 500 eV (PAW, Γ point, dipole correction) then relaxed it for up to 12 steps, towards 0.12 eV/Å. Atoms tagged 0 stayed where the potentials put them, and those tagged 2 moved as one body. The undoped stacks' and crystalline oxides' values were calculated beforehand in our DFT code, with the same PAW files. A threshold shift is the vacuum step of a blank, which is the same stack with a layer of HfO₂, less this stack's. The learned potential is poor for open 4f shells, so it melted Y in place of Dy, and only the DFT relaxation tells the two apart. There Dy is trivalent, with its 4f electrons held in the core, so their levels are left out of the gap.", "check_against_measurements": "This method missed its check: for six elements, differences between mean shifts were 0.32 V off, where 0.25 was allowed and predicting no change gives 0.44. That supports a large change's direction, and not its size. The other quantities are unchecked. Measured with Dy alone, in other stacks: about −0.25 V from a 1 nm cap, of which an unknown share reached the interface (Van Elshocht et al., Journal of Vacuum Science and Technology B 27, 209, 2009). Measured with Sr alone, in other stacks: the most negative of five caps of unknown dose (Kirsch et al., Applied Physics Letters, 2008), whose shifts were 0.25 to 0.6 V in size (Sivasubramani et al., VLSI Symposium 2007).", "limits": "There is no silicon channel, gate metal or fixed charge, and the layer was put at the interface by hand. The potentials have no explicit long-range electrostatics. PET-MAD's energies favour large dipoles more than r²SCAN's do, so it probably exaggerates differences between layers. The slab's free faces can set its gap. The melt's height is fixed by an assumed volume for each oxide, which the added thickness mostly repeats.", "note": "This is one small glass. Its step scatters from glass to glass by 0.6 to 1.2 V, depending on the layer, so only the mean of many is a prediction. A state's shares are as our DFT code divides it among the atoms, and another division would give other shares.", "caution": "Some of these results are doubtful; see the notes after them.", "zero_of_the_shifts": "The blank only adds HfO₂ to HfO₂, which should shift nothing, yet its vacuum step lies 0.26 ± 0.05 V from that of the stack with no layer, for an unknown cause. So the zero of these shifts is unsure by about that much, and those from the blank were mostly more negative than the measured ones.", "threshold_shift_of_all_cells_V": {"mean": -0.654, "standard_error": 0.077, "cells": 128, "mean_from_the_stack_with_no_layer": -0.39}, "r2SCAN": {"vacuum_step_hafnia_less_silica_eV": 0.883, "slab_gap_eV": 2.596, "highest_filled_state_shares": {"O": 0.95, "Si": 0.0, "Hf": 0.03, "Sr": 0.0, "Dy": 0.02}, "lowest_empty_state_shares": {"O": 0.64, "Si": 0.35, "Hf": 0.0, "Sr": 0.01, "Dy": 0.0}, "threshold_shift_V": -2.527, "largest_force_left_eV_per_angstrom": 0.1, "dopants": {"Dy": {"effective_coordination_number": 5.14, "oxygen_bond_angstrom": 2.254, "share_of_its_oxygens_on_Si": 0.45, "share_of_its_oxygens_on_Hf": 0.55}, "Sr": {"effective_coordination_number": 4.86, "oxygen_bond_angstrom": 2.539, "share_of_its_oxygens_on_Si": 0.7, "share_of_its_oxygens_on_Hf": 0.3}}, "Si_O_Si_bridges": 41, "oxygens_on_one_Si": 12, "O_O_bonds": 0}, "structure_from_the_learned_potentials": {"cell_angstrom": [10.5, 10.5, 29.0], "elements": "O Si Si O O Si Si O O Si O O Si O O O O O Si O O O O O O O O O Si O O Si O O O Si Si O O O Si O O O Si O O Si O O Si Si Si O Si O O O O Si O O Si Si Si O Si Si O O O O O O Hf O Hf Hf O O O O Hf Hf O Hf O O O O O O Hf Hf O O Hf Hf O O Hf O O Hf Hf O O O O Hf Hf O O Hf O O Hf O O O O O Hf O O Hf O Hf O Hf O O O O Hf O O O Hf O O O O Hf O Sr O O O O Dy O Dy Dy O Dy Dy Dy O Sr O O O", "tags": "0111010000010110100011110101010100000000111101111010001110010101110110011122112221212211122212112211221222211112112111221212121112222212112211211111111111111111111", "positions_angstrom": [[0.079, 10.281, 7.68], [9.813, 0.995, 12.832], [6.132, 4.501, 13.036], [0.912, 3.486, 9.814], [1.404, 2.57, 7.476], [7.298, 3.942, 8.836], [5.028, 10.358, 7.045], [2.867, 2.865, 5.366], [10.083, 4.404, 7.7], [9.795, 4.608, 6.089], [2.537, 8.238, 8.449], [7.914, 3.16, 10.087], [1.362, 2.436, 5.855], [10.254, 9.946, 12.594], [6.433, 1.203, 10.339], [9.0, 10.304, 5.521], [4.556, 8.666, 13.301], [5.268, 10.115, 8.624], [1.043, 3.939, 8.276], [8.203, 4.44, 5.737], [8.02, 9.674, 9.476], [5.119, 5.283, 11.991], [2.161, 1.292, 10.667], [0.07, 9.183, 9.83], [4.459, 1.349, 6.741], [7.046, 2.063, 17.807], [0.972, 0.906, 5.465], [2.834, 6.344, 14.182], [0.024, 10.211, 6.043], [9.046, 7.639, 13.244], [4.045, 9.175, 6.512], [7.327, 2.161, 11.279], [6.815, 3.069, 7.52], [0.403, 8.743, 5.522], [2.076, 5.134, 7.882], [9.358, 0.05, 8.733], [3.682, 5.298, 8.103], [0.218, 3.483, 5.328], [10.279, 6.094, 5.639], [7.656, 1.917, 5.402], [3.777, 4.747, 11.201], [4.326, 0.558, 12.004], [7.469, 5.397, 13.113], [3.91, 3.133, 11.119], [0.621, 7.326, 6.262], [3.937, 5.361, 9.692], [8.34, 1.286, 12.166], [6.454, 10.173, 9.817], [6.041, 9.272, 11.141], [2.228, 7.192, 6.051], [10.43, 8.448, 13.289], [4.264, 2.882, 6.212], [7.805, 0.562, 6.266], [8.265, 0.832, 7.812], [0.706, 1.991, 10.487], [2.39, 5.242, 11.867], [7.124, 5.454, 9.031], [6.435, 10.212, 6.262], [4.238, 3.925, 7.47], [1.645, 5.991, 13.153], [4.31, 6.599, 7.35], [1.085, 7.47, 12.598], [3.308, 7.849, 7.06], [3.273, 1.775, 11.815], [0.95, 8.521, 8.748], [10.039, 1.219, 9.656], [7.058, 3.302, 5.95], [5.317, 9.899, 12.606], [0.5, 5.096, 13.9], [5.545, 3.432, 5.333], [0.199, 7.421, 7.846], [0.172, 2.121, 12.01], [7.016, 5.466, 17.896], [1.902, 1.784, 18.48], [4.069, 3.771, 22.146], [0.187, 3.774, 23.621], [5.526, 9.102, 19.559], [3.148, 7.121, 18.34], [5.485, 5.526, 21.663], [2.955, 5.521, 21.858], [2.629, 0.27, 23.669], [6.412, 10.412, 13.668], [6.733, 2.02, 23.247], [0.396, 5.592, 19.448], [8.206, 5.522, 21.858], [6.734, 9.02, 23.247], [1.865, 0.761, 15.869], [1.381, 9.674, 17.961], [8.091, 0.071, 16.142], [7.878, 7.27, 23.67], [5.438, 3.774, 23.618], [5.482, 2.024, 21.661], [2.917, 3.631, 18.38], [1.484, 9.019, 23.248], [9.546, 5.68, 17.921], [9.482, 3.782, 19.807], [1.484, 5.52, 23.249], [4.07, 7.272, 22.148], [6.733, 9.127, 17.866], [6.842, 0.308, 19.768], [1.484, 2.021, 23.246], [0.188, 0.274, 23.62], [3.909, 9.066, 18.364], [9.321, 3.771, 22.146], [9.32, 7.273, 22.147], [0.187, 7.276, 23.623], [0.233, 2.025, 21.663], [4.329, 10.043, 15.952], [9.746, 0.285, 19.973], [8.106, 7.249, 18.088], [5.744, 5.452, 19.528], [2.956, 9.02, 21.858], [1.863, 5.497, 18.034], [8.231, 3.838, 18.013], [7.879, 0.27, 23.669], [1.461, 3.834, 19.814], [8.106, 0.328, 18.211], [4.266, 3.715, 20.004], [2.628, 7.268, 23.671], [2.955, 2.023, 21.857], [6.764, 7.29, 19.628], [8.205, 9.022, 21.858], [3.153, 0.325, 17.47], [2.63, 3.77, 23.672], [9.506, 7.298, 19.957], [9.319, 0.272, 22.145], [4.352, 0.349, 20.074], [5.626, 2.014, 19.494], [4.358, 5.34, 18.002], [4.069, 0.272, 22.146], [5.437, 0.276, 23.619], [0.235, 5.526, 21.664], [8.206, 2.022, 21.857], [5.437, 7.274, 23.622], [0.238, 8.951, 19.486], [0.234, 9.024, 21.662], [1.531, 7.397, 19.598], [6.813, 3.727, 19.688], [6.734, 5.52, 23.248], [5.484, 9.024, 21.664], [4.317, 7.146, 20.012], [5.515, 4.201, 14.474], [7.88, 3.77, 23.671], [0.262, 2.14, 19.525], [9.943, 1.402, 14.387], [7.494, 7.107, 11.358], [3.642, 7.334, 16.385], [6.524, 3.034, 12.37], [4.333, 2.015, 17.913], [8.468, 3.964, 15.975], [4.014, 5.258, 15.703], [9.365, 9.03, 17.969], [6.444, 9.181, 15.635], [8.871, 5.802, 14.824], [2.692, 3.665, 16.261], [10.438, 10.298, 16.221], [2.986, 8.627, 14.8], [1.412, 2.678, 14.805], [7.807, 7.355, 16.03], [7.247, 2.073, 15.036], [0.571, 8.737, 14.779], [2.672, 2.188, 13.228], [9.635, 1.812, 17.852]]}, "structure_after_r2SCAN": {"cell_angstrom": [10.5, 10.5, 29.0], "elements": "O Si Si O O Si Si O O Si O O Si O O O O O Si O O O O O O O O O Si O O Si O O O Si Si O O O Si O O O Si O O Si O O Si Si Si O Si O O O O Si O O Si Si Si O Si Si O O O O O O Hf O Hf Hf O O O O Hf Hf O Hf O O O O O O Hf Hf O O Hf Hf O O Hf O O Hf Hf O O O O Hf Hf O O Hf O O Hf O O O O O Hf O O Hf O Hf O Hf O O O O Hf O O O Hf O O O O Hf O Sr O O O O Dy O Dy Dy O Dy Dy Dy O Sr O O O", "tags": "0111010000010110100011110101010100000000111101111010001110010101110110011122112221212211122212112211221222211112112111221212121112222212112211211111111111111111111", "positions_angstrom": [[0.079, 10.281, 7.68], [9.717, 0.967, 12.704], [5.984, 4.47, 12.947], [0.857, 3.496, 9.802], [1.404, 2.57, 7.476], [7.221, 4.004, 8.808], [5.028, 10.358, 7.045], [2.867, 2.865, 5.366], [10.083, 4.404, 7.7], [9.795, 4.608, 6.089], [2.537, 8.238, 8.449], [7.742, 3.291, 10.124], [1.362, 2.436, 5.855], [10.027, 9.933, 12.31], [6.472, 1.172, 10.246], [9.0, 10.304, 5.521], [4.556, 8.678, 13.156], [5.268, 10.115, 8.624], [1.043, 3.939, 8.276], [8.203, 4.44, 5.737], [8.041, 9.632, 9.394], [4.953, 5.236, 11.923], [2.106, 1.253, 10.45], [0.058, 9.221, 9.797], [4.459, 1.349, 6.741], [6.806, 2.004, 17.446], [0.972, 0.906, 5.465], [2.637, 6.546, 13.704], [0.024, 10.211, 6.043], [8.822, 7.633, 12.982], [4.045, 9.175, 6.512], [7.199, 2.194, 11.252], [6.815, 3.069, 7.52], [0.403, 8.743, 5.522], [2.076, 5.134, 7.882], [9.358, 0.05, 8.733], [3.682, 5.298, 8.103], [0.218, 3.483, 5.328], [10.279, 6.094, 5.639], [7.656, 1.917, 5.402], [3.669, 4.704, 11.079], [4.26, 0.409, 11.565], [7.349, 5.297, 12.914], [3.854, 3.107, 10.787], [0.621, 7.326, 6.262], [3.96, 5.443, 9.652], [8.321, 1.446, 12.069], [6.493, 10.141, 9.751], [6.057, 9.172, 10.992], [2.228, 7.192, 6.051], [10.218, 8.41, 12.958], [4.264, 2.882, 6.212], [7.805, 0.562, 6.266], [8.265, 0.832, 7.812], [0.671, 1.987, 10.437], [2.215, 5.146, 11.614], [7.095, 5.53, 8.858], [6.435, 10.212, 6.262], [4.238, 3.925, 7.47], [1.422, 6.056, 12.789], [4.31, 6.599, 7.35], [0.786, 7.448, 12.104], [3.308, 7.849, 7.06], [3.308, 1.714, 11.502], [0.957, 8.496, 8.779], [9.963, 1.264, 9.637], [7.058, 3.302, 5.95], [5.258, 9.867, 12.348], [0.288, 5.204, 13.563], [5.545, 3.432, 5.333], [0.199, 7.421, 7.846], [0.243, 2.063, 11.995], [6.691, 5.457, 17.472], [1.646, 1.78, 17.962], [3.682, 3.722, 21.656], [-0.2, 3.725, 23.13], [5.283, 9.021, 19.109], [2.773, 7.105, 17.936], [5.097, 5.477, 21.173], [2.567, 5.472, 21.368], [2.242, 0.221, 23.179], [6.301, 10.547, 13.337], [6.345, 1.971, 22.756], [0.049, 5.517, 18.949], [7.819, 5.472, 21.368], [6.346, 8.971, 22.757], [1.838, 0.485, 15.452], [1.176, 9.674, 17.703], [7.848, 0.037, 15.747], [7.491, 7.221, 23.18], [5.05, 3.725, 23.128], [5.094, 1.975, 21.171], [2.611, 3.628, 17.902], [1.096, 8.97, 22.758], [9.241, 5.617, 17.352], [9.169, 3.703, 19.283], [1.096, 5.471, 22.759], [3.683, 7.222, 21.658], [6.542, 9.024, 17.452], [6.487, 0.247, 19.318], [1.096, 1.971, 22.756], [-0.2, 0.225, 23.13], [3.704, 8.953, 17.933], [8.933, 3.722, 21.656], [8.932, 7.224, 21.657], [-0.2, 7.227, 23.132], [-0.155, 1.976, 21.173], [4.315, 10.113, 15.692], [9.372, 0.225, 19.505], [7.796, 7.217, 17.675], [5.381, 5.428, 19.074], [2.568, 8.971, 21.368], [1.516, 5.456, 17.544], [7.885, 3.84, 17.573], [7.492, 0.221, 23.179], [1.135, 3.786, 19.326], [7.848, 0.258, 17.798], [3.928, 3.698, 19.518], [2.241, 7.219, 23.181], [2.568, 1.974, 21.367], [6.428, 7.243, 19.221], [7.818, 8.973, 21.368], [3.024, 0.284, 17.242], [2.242, 3.721, 23.182], [9.145, 7.213, 19.456], [8.932, 0.223, 21.655], [3.931, 0.361, 19.468], [5.333, 1.997, 19.044], [4.014, 5.382, 17.524], [3.681, 0.223, 21.656], [5.05, 0.226, 23.129], [-0.153, 5.477, 21.174], [7.818, 1.973, 21.366], [5.049, 7.225, 23.132], [-0.076, 8.888, 19.06], [-0.154, 8.975, 21.172], [1.169, 7.304, 19.186], [6.476, 3.716, 19.246], [6.347, 5.471, 22.758], [5.097, 8.975, 21.174], [3.963, 7.076, 19.569], [5.28, 4.265, 14.355], [7.492, 3.721, 23.181], [-0.019, 2.073, 19.035], [9.94, 1.278, 14.245], [7.396, 6.972, 11.177], [3.142, 7.412, 15.997], [6.263, 2.956, 12.314], [4.114, 2.075, 17.405], [8.057, 3.826, 15.57], [3.618, 5.377, 15.281], [9.143, 8.956, 17.497], [6.307, 9.111, 15.2], [8.752, 5.684, 14.637], [2.435, 3.669, 15.792], [10.244, 10.254, 15.913], [2.805, 8.859, 14.514], [1.419, 2.402, 14.433], [7.57, 7.287, 15.625], [6.404, 2.007, 14.992], [0.414, 8.696, 14.409], [2.891, 2.117, 12.976], [9.446, 1.627, 17.366]]}, "notes_on_the_results": {"known_limit": "Where our DFT code holds a lanthanide's 4f shell in the core, it uses pslibrary's PAW files with an added f projector. That projector was set by agreement with VASP, so a repeat in VASP isn't wholly independent. "}, "run_times": ["melt and quench of 2 cells with the learned potential PET-MAD, 64 runs (163 atoms): 3,008 to 5,317 s each on 4 vCPUs (AMD EPYC, Intel Xeon).", "r²SCAN relaxation in our DFT code, 128 runs (163 atoms): 132 to 800 s each on 16 vCPUs (AMD EPYC, Intel Xeon).", "HSE06 single point in our DFT code, 4 runs (163 atoms): 485 to 1,202 s each on 16 vCPUs (AMD EPYC, Intel Xeon)."]}